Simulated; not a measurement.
{"formula": "SrMn2Ge2", "space_group": "I4/mmm", "property": "magnetocrystalline anisotropy and orbital moments", "method": {"name": "r²SCAN with spin–orbit coupling, in the projected form, by second variation, summed by tetrahedra", "program": "dft", "known_error": "On 20 ferromagnetic metals in our tests, given their measured structures and orders, it had the measured easy direction for 16 and the anisotropy constant within a factor of two for 10, but another order can reverse its sign. r²SCAN has no unique form for spins that can tilt. On 60 random magnets with small cells, in the DFT code but with smearing, older PAW data and coarser k-meshes, the spin–orbit part in its multicollinear form, which we trust less, differed from the projected form's by a median of 21%, and had the other sign for 6. In the projected form, second variation came within 10% of self-consistent runs for 56 of the 58 of those that had both."}, "notes": ["These values belong to the calculated collinear order, which may well not be the real one, and another order would have others.", "In the calculated order, spins are opposed in all of the Mn–Mn pairs at 3.06 Å and in none at 4.32 Å. The real crystal's pattern can be another.", "The anisotropy is for 0 K, and includes the dipolar energy. We haven't tested the orbital moments against measurements.", "The remaining notes are on the crystal's structure and ground state.", "r²SCAN can give a metal moments that are too large, or that the real one lacks, and can choose the wrong order.", "r²SCAN's large moments on Mn made several metals' volumes over 5% too large in our tests."], "values": {"anisotropy_constant_MJ_per_m3": 0.59, "anisotropy_energy_meV_per_magnetic_atom": 0.19, "easy_axis": "c", "direction_is_clear_of_the_k_point_error": true, "orbital_moments_μB": {"spins along c": {"Mn": 0.013}, "spins along a": {"Mn": 0.011}}}, "structure": {"cell": {"a": 4.321, "c": 10.851}, "sites": [["Sr", "2a", 0, 0, 0], ["Mn", "4d", 0, 0.5, 0.25], ["Ge", "4e", 0, 0, 0.3784]], "relaxed_in": "r²SCAN", "starting_structure": "a calculated one from the Materials Project"}, "ground_state": {"method": "r²SCAN", "program": "dft", "energy_above_hull_meV_per_atom": 0, "magnetic_order": "antiferromagnetic"}, "notes_on_the_results": {"notes": ["Spin–orbit coupling is added to the collinear state by second variation. In r²SCAN the spin moments within atomic spheres are Mn ±3.80 μB.", "The easy axis is c. Spins at right angles to it, along a, cost 0.186 meV per magnetic atom more, so K = 0.59 MJ/m³, to within about 0.02 from the k-points and how they are summed.", "In meV per magnetic atom, the energy along a less that along c is made of +0.124 from spin–orbit coupling in second variation with smearing, +0.006 from removing the smearing and +0.056 from the dipolar fields between the atoms (without a sample's shape). Half the change in each element's spin–orbit energy is Sr −0.006, Mn +0.064, Ge +0.066. That splits what two elements cause together equally between them, and would add up to the first part if second order were exact.", "Orbital moments are means over a site's atoms, projected on orthogonalised (Löwdin) atomic orbitals, in second variation, and positive where parallel to the atom's spin.", "The dipolar part is summed over the spin density of the run without spin–orbit coupling. It leaves out each atom's field on itself, taking an atom to be all the points that lie nearest to it.", "In its projected form, r²SCAN sees the spin density only along the direction that is being tested, so a tilt of the spins away from that direction has no exchange field.", "The finest k-mesh has 11,664 points. The directions' energies are summed on it by tetrahedra, which have no smearing but converge more slowly with the k-mesh. The density, the spin and orbital moments and the elements' shares have a Gaussian smearing of 0.1 eV. The PAW data and the cutoff, of 528 eV, are the defaults of the DFT code."]}, "run_times": {"this_property": ["r²SCAN single point (5 atoms, 432 k-points, spin-polarised): 14 s on 4 vCPUs (Intel Xeon).", "NumPy and SciPy, dipolar sum over the spin density: 2 s on 4 vCPUs (Intel Xeon).", "r²SCAN single point with force-theorem magnetic anisotropy, continued from the converged state, 2 runs (5 atoms, 432 k-points, spin-polarised): 1.9 min (3,456-point k-mesh for the non-self-consistent bands) and 4.5 min (11,664-point k-mesh for the non-self-consistent bands) on 4 vCPUs (Intel Xeon).", "Together these used 27 vCPU-minutes."]}}